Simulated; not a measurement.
{"material": "amorphous Zn₄₆In₃₁Al₂₃ oxide", "family": "amorphous oxide semiconductors", "design": {"base": "Zn", "second": "Al", "second_percent": 23, "third": "In", "third_percent": 31, "fourth": null, "fourth_percent": 0}, "nominal_atomic_percent": {"Al": 10.13, "In": 13.66, "O": 55.95, "Zn": 20.26}, "method": "One cell of this glass, which learned potentials quenched from the melt and DFT then relaxed. One cell's values scatter about the glass's. Springs kept the hot anions from pairing. So fast a quench leaves more disorder than a real glass has, and the composition may really crystallise or unmix. VASP then calculated the cells in r²SCAN+rVV10 at one k-point, without spin. A cell counts as relaxed if no force is over 0.15 eV/Å. A learned potential proposes how the ions follow a strain or a field, and directions in which it slides are pinned. That can leave one cell's modulus a fifth too high. The moduli are Voigt's averages, an upper bound. Neighbours are counted within 1.32 times the cation's usual distance to its three nearest anions, and their means are over the cations. The mean bond length averages each kind of bond's median. The formation energy is from the elements' crystals and molecules, whose runs had their own cutoff and k-meshes, with no correction. The electrons' responses are plain r²SCAN's. The spectrum is of independent electrons on a finer mesh, with the empty bands raised by HSE06's shift. Tauc's line is fitted where α is 30,000 to 200,000 per cm, and no gap is given where it ends well below the cells' lowest transitions. The index is at 633 nm, from ε∞ in a finite field, with that spectrum's dispersion.", "check_against_measurements": {"summary": "Against measurements on dense films and bulk glasses of oxides and oxynitrides, this method's mean error, and its root-mean-square error in a change, were: density 1% low and 5% (45 cases); Young's modulus 18% low and 21% (29 cases); index 1% high and 3% (34 cases); dielectric constant κ 3% low and 37% (76 cases); Tauc gap 13% low and 23% (31 cases, and 1 with no value). Over amorphous materials of all sorts, they were 1% high and 2% for 50 bond lengths, and 1% high and 13% for 53 coordination numbers. No formation energy or thermal conductivity was compared.", "properties": {"density": {"bar": "met", "least_change_taken_as_resolved": "12%"}, "Young's modulus": {"bar": "missed, with an error in a change of 21% (23% among films), against a bar of 11% and 64% for predicting no change", "least_change_taken_as_resolved": "26%"}, "refractive index": {"bar": "missed, with an error in a change of 4.1% among films, against a bar of 3.5% and 19% for predicting no change", "least_change_taken_as_resolved": "7%"}, "dielectric constant κ": {"bar": "missed, with an error in a change of 37% (45% among films), against a bar of 15% and 90% for predicting no change", "least_change_taken_as_resolved": "57%"}, "mean bond length": {"bar": "missed, with an error in a change of 2.7% among films, against a bar of 2% and 22% for predicting no change", "least_change_taken_as_resolved": "4%"}, "mean coordination number": {"bar": "missed, with an error in a change of 13% (15% among films), against a bar of 10% and 69% for predicting no change", "least_change_taken_as_resolved": "17%"}}}, "atoms_in_the_cell": {"Al": 10, "In": 14, "O": 56, "Zn": 20}, "density_g_per_cm3": 5.441, "youngs_modulus_gpa": 100.231, "mean_coordination": 4.591, "mean_bond_length_angstrom": 2.009, "formation_energy_ev_per_atom": -2.021, "bulk_modulus_gpa": 108.122, "shear_modulus_gpa": 37.247, "failures": [], "structure_from_the_learned_potential": {"cubic_cell_side_angstrom": 10.782, "positions_angstrom": {"Al": [[5.386, 6.094, 6.37], [6.489, 4.457, 4.166], [8.92, 4.914, 10.681], [3.515, 6.773, 0.241], [2.233, 9.365, 0.215], [4.637, 0.669, 0.488], [2.752, 5.763, 8.328], [5.438, 1.952, 8.49], [10.239, 8.921, 1.437], [6.852, 7.634, 4.479]], "In": [[3.507, 3.53, 10.778], [9.446, 5.873, 3.321], [3.58, 5.377, 3.486], [5.852, 9.232, 9.942], [6.79, 1.799, 5.716], [8.823, 2.008, 9.047], [6.873, 3.263, 1.409], [1.361, 3.1, 3.261], [6.481, 9.315, 6.878], [10.527, 1.846, 6.358], [6.076, 5.3, 9.044], [1.026, 5.253, 5.561], [4.45, 8.759, 2.282], [3.622, 0.618, 5.697]], "O": [[9.071, 9.965, 2.353], [1.844, 2.476, 9.787], [7.091, 1.851, 7.868], [9.903, 8.65, 10.54], [8.288, 2.243, 2.436], [8.397, 5.409, 1.509], [9.791, 3.461, 7.762], [2.948, 1.39, 3.863], [5.056, 8.505, 8.204], [5.67, 10.305, 1.318], [2.558, 4.017, 4.834], [7.533, 6.053, 4.185], [5.932, 4.789, 2.444], [2.04, 7.282, 8.018], [9.922, 6.039, 5.573], [5.204, 6.138, 10.727], [2.821, 5.359, 10.052], [5.876, 2.701, 4.022], [10.65, 4.966, 10.464], [5.409, 7.699, 5.568], [8.849, 1.043, 5.212], [2.949, 9.278, 3.559], [1.745, 7.501, 0.15], [0.57, 1.524, 2.2], [10.706, 3.26, 4.846], [4.335, 5.63, 7.657], [10.51, 7.47, 2.398], [7.179, 8.107, 0.318], [10.756, 9.095, 4.879], [2.938, 9.663, 6.432], [1.006, 9.709, 1.485], [8.047, 3.359, 10.469], [3.049, 3.77, 2.082], [1.836, 1.604, 6.741], [9.86, 8.107, 8.054], [9.854, 0.898, 10.552], [2.281, 6.77, 4.679], [4.999, 2.262, 1.108], [3.93, 8.609, 0.141], [1.825, 9.84, 9.331], [10.277, 0.664, 8.023], [7.785, 3.707, 5.267], [1.746, 4.551, 7.504], [5.713, 0.009, 5.639], [5.067, 5.157, 4.95], [5.142, 3.423, 9.414], [0.515, 5.004, 2.787], [8.05, 5.863, 9.517], [4.545, 2.15, 6.954], [5.073, 0.577, 9.57], [2.962, 0.269, 0.798], [7.587, 9.574, 8.673], [6.909, 5.703, 7.121], [3.61, 6.797, 2.033], [6.324, 8.12, 2.895], [7.939, 8.706, 5.372]], "Zn": [[2.023, 0.111, 2.718], [4.327, 2.431, 3.008], [8.616, 4.854, 6.673], [7.364, 9.392, 1.753], [1.162, 8.162, 3.707], [9.46, 1.034, 1.636], [9.576, 9.934, 8.993], [0.582, 3.902, 9.014], [0.721, 6.071, 1.102], [6.596, 6.425, 1.356], [8.435, 7.724, 9.509], [9.014, 2.728, 4.065], [0.621, 7.853, 9.217], [3.006, 3.266, 6.626], [9.186, 10.072, 4.428], [3.16, 8.866, 8.139], [1.533, 0.723, 8.434], [0.993, 1.323, 0.3], [3.382, 8.26, 5.291], [9.903, 7.995, 6.19]]}}, "structure_relaxed_by_dft": {"cubic_cell_side_angstrom": 10.759, "positions_angstrom": {"Al": [[5.378, 6.088, 6.368], [6.471, 4.451, 4.162], [8.903, 4.883, 10.666], [3.509, 6.76, 0.24], [2.225, 9.347, 0.216], [4.62, 0.672, 0.484], [2.738, 5.743, 8.308], [5.424, 1.944, 8.465], [10.209, 8.901, 1.445], [6.85, 7.618, 4.472]], "In": [[3.489, 3.517, 10.749], [9.428, 5.851, 3.326], [3.587, 5.359, 3.473], [5.842, 9.207, 9.924], [6.771, 1.793, 5.697], [8.802, 1.989, 9.014], [6.84, 3.275, 1.398], [1.36, 3.093, 3.256], [6.477, 9.306, 6.865], [10.514, 1.843, 6.332], [6.07, 5.283, 9.03], [1.032, 5.254, 5.557], [4.443, 8.738, 2.283], [3.61, 0.606, 5.668]], "O": [[9.053, 9.955, 2.35], [1.845, 2.459, 9.744], [7.074, 1.831, 7.844], [9.889, 8.628, 10.524], [8.246, 2.242, 2.425], [8.374, 5.37, 1.519], [9.765, 3.452, 7.739], [2.922, 1.394, 3.849], [5.059, 8.469, 8.185], [5.65, 10.292, 1.325], [2.557, 4.013, 4.82], [7.519, 6.035, 4.173], [5.893, 4.792, 2.445], [2.02, 7.259, 7.989], [9.905, 6.033, 5.554], [5.193, 6.135, 10.697], [2.809, 5.349, 10.033], [5.857, 2.696, 4.009], [10.632, 4.945, 10.451], [5.406, 7.686, 5.557], [8.827, 1.046, 5.203], [2.958, 9.267, 3.572], [1.739, 7.486, 0.144], [0.555, 1.523, 2.195], [10.678, 3.265, 4.831], [4.324, 5.623, 7.65], [10.466, 7.453, 2.408], [7.164, 8.099, 0.329], [10.753, 9.094, 4.862], [2.94, 9.643, 6.441], [1.013, 9.661, 1.507], [8.022, 3.337, 10.435], [3.029, 3.77, 2.061], [1.841, 1.595, 6.701], [9.83, 8.077, 8.033], [9.84, 0.898, 10.523], [2.281, 6.755, 4.665], [4.985, 2.262, 1.094], [3.918, 8.597, 0.139], [1.811, 9.819, 9.313], [10.261, 0.661, 7.994], [7.761, 3.7, 5.261], [1.741, 4.534, 7.482], [5.702, 10.757, 5.603], [5.055, 5.144, 4.956], [5.128, 3.414, 9.391], [0.516, 4.993, 2.783], [8.033, 5.842, 9.513], [4.55, 2.141, 6.923], [5.06, 0.569, 9.543], [2.941, 0.278, 0.791], [7.573, 9.569, 8.662], [6.906, 5.705, 7.113], [3.597, 6.789, 2.031], [6.316, 8.097, 2.889], [7.94, 8.685, 5.366]], "Zn": [[1.997, 0.108, 2.725], [4.311, 2.422, 2.987], [8.611, 4.85, 6.667], [7.345, 9.397, 1.763], [1.176, 8.147, 3.689], [9.428, 1.048, 1.625], [9.573, 9.916, 8.983], [0.573, 3.888, 8.987], [0.728, 6.061, 1.109], [6.587, 6.422, 1.359], [8.416, 7.7, 9.49], [8.991, 2.729, 4.046], [0.603, 7.817, 9.202], [3.016, 3.259, 6.598], [9.169, 10.062, 4.415], [3.156, 8.837, 8.139], [1.543, 0.722, 8.402], [1.001, 1.318, 0.299], [3.379, 8.229, 5.304], [9.878, 7.991, 6.168]]}}, "run_times": ["melt and quench on the learned potential PET-MAD-S 1.6 (with VASP's single points, to correct its pressure), 6 runs (100 to 102 atoms): 2,051 to 5,677 s each on 16 vCPUs (AMD EPYC, Intel Xeon).", "r²SCAN+rVV10 relaxation in VASP, 6 runs (100 to 102 atoms): 732 to 1,250 s each on 16 vCPUs (AMD EPYC, Intel Xeon).", "r²SCAN response to a field in VASP, 4 runs (100 to 102 atoms): 1,664 to 3,801 s each on 16 vCPUs (AMD EPYC, Intel Xeon).", "r²SCAN+rVV10 force constants in VASP, 4 runs (100 to 102 atoms): 1,470 to 2,036 s each on 16 vCPUs (AMD EPYC, Intel Xeon).", "r²SCAN+rVV10 elastic constants in VASP, 6 runs (100 to 102 atoms): 2,239 to 2,896 s each on 16 vCPUs (AMD EPYC, Intel Xeon).", "HSE06 levels in VASP, 4 runs (100 to 102 atoms): 259 to 382 s each on 16 vCPUs (AMD EPYC, Intel Xeon).", "r²SCAN optical spectrum in VASP, 4 runs (100 to 102 atoms): 988 to 3,196 s each on 16 vCPUs (AMD EPYC, Intel Xeon).", "r²SCAN response to a field in VASP (again, by damped steps, as the Born charges had missed their sum rule) (102 atoms): 4,552 s on 16 vCPUs (AMD EPYC)."]}